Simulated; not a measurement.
{"formula": "Ag2Au3Zn8", "space_group": "C2/m", "property": "orbital make-up of the electronic states", "method": {"name": "r²SCAN, with Löwdin's projections of the states", "program": "our DFT code", "known_error": "In our tests on 61 crystals, our DFT code and VASP agreed within 0.05 eV on a centre and 1 point on a share nine times in ten, but another choice of orbitals often changes a share by 10 to 60% of itself, and typically moves a centre by 0.1 eV, or by 0.3 for an early metal's d and 0.7 for a metal's p."}, "notes": ["Our DFT code projects the states on free atoms' orbitals, made orthogonal by Löwdin's method, and our own script averages over energy, so counts and shares are approximate.", "A shell's centre is the mean energy of the middle 80% of its filled states, over all its element's atoms, and its marks are the means around their 10% and 90% points. Its count includes its share of the bonds, so a formally empty shell has one too.", "In our tests against measurement (in arXiv:1505.05245 and arXiv:2007.11150), r²SCAN put the d states of Zn and Cd 1.6 to 3.2 eV too high.", "Energies are from the Fermi level, and states are counted down to −12 eV, or −17 for Zn 3d. A shell may have gaps between its marks, so its centre is a mean and needn't be a level. Weight in a distant band can pull a mark far out, and the centre too.", "Densities of states are of both spins, and are converged to about 5%, except beside narrow peaks and in dips. Those at the Fermi level are averaged over about 0.1 eV, so beside a steep edge they take in its tail.", "These states are calculated without spin–orbit coupling, which would split Au 5d."], "caution": "Some of these results are doubtful; see the notes after them.", "values": {"filled_shells": {"Ag 4d": {"electrons_per_atom": 9.8, "centre_eV": -5.6, "lower_mark_eV": -7.2, "upper_mark_eV": -4.4}, "Au 5d": {"electrons_per_atom": 9.8, "centre_eV": -5.13, "lower_mark_eV": -7.2, "upper_mark_eV": -3.9}, "Zn 3d": {"electrons_per_atom": 10.0, "centre_eV": -7.83, "lower_mark_eV": -8.3, "upper_mark_eV": -7.0}}, "states_at_the_fermi_level_per_eV_per_atom": 0.23, "mean_states_per_eV_per_atom_in_ranges_from_the_fermi_level": {"−1.5 to 0 eV": 0.26, "−0.3 to 0 eV": 0.24, "0 to 0.3 eV": 0.23, "0 to 1.5 eV": 0.24}, "shares_at_the_fermi_level_percent": {"Au 5d": 5, "Ag 4d": 2, "Zn 3d": 1, "the rest": 92}, "states_at_the_fermi_level_per_eV_per_atom_of_its_element": {"Ag 4d": 0.035, "Au 5d": 0.049, "Zn 3d": 0.004}}, "structure": {"cell": {"a": 10.288, "b": 9.076, "c": 4.66, "beta": 106.77}, "sites": [["Ag", "4i", 0.2947, 0, 0.1375], ["Au", "2a", 0, 0, 0], ["Au", "4h", 0, 0.2562, 0.5], ["Zn", "4i", 0.1478, 0, 0.5672], ["Zn", "4i", 0.4241, 0, 0.7144], ["Zn", "8j", 0.1461, 0.2472, 0.1068]], "relaxed_in": "r²SCAN", "starting_structure": "a calculated one from the Alexandria database"}, "ground_state": {"method": "r²SCAN", "program": "our DFT code", "energy_above_hull_meV_per_atom": 80, "magnetic_order": "none"}, "notes_on_the_results": {"notes": ["Within 1.5 eV of the Fermi level the density of states, per eV and atom and averaged over about 0.1 eV, is highest (0.28) at −1.25 eV. Within 1.5 eV of the Fermi level it is lowest (0.23) at the Fermi level.", "The rest of the states lies in shells that aren't named, such as most elements' outer s, or in no orbital, as between the atoms. At the Fermi level it is so large that the named shells are a poor description. Most metals' empty p shells aren't projected on, so their neighbours' counts and shares take in part of that weight."]}, "run_times": {"this_property": ["Our DFT code, r²SCAN single point with density of states (13 atoms, 288 k-points, 1,500-point k-mesh for the density of states): 92 s on 16 vCPUs (Intel Xeon)."]}}